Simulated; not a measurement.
{"formula": "ScZr3Ir4", "space_group": "Pmmm", "property": "relaxed structure and formation energy", "method": {"name": "r²SCAN", "program": "our DFT code", "known_error": "On alloys and other crystals with few anions or none in our tests, it missed measured formation enthalpies by 0.05 eV per atom and volumes by 1.5% on average. Its competing phases and elements may have used any of our builds. Put on one zero, their energies agreed within 0.13 meV per atom in nine of ten, but about one magnetic run in fifty ended in another state."}, "notes": ["The values with spin–orbit coupling rest on a further run, with no atom moved. All the others leave it out. In our tests on six compounds, our DFT code and VASP differed by 0.01 eV per atom on average in the coupling's effect on the formation energy.", "The hull is built from a list of measured and predicted phases of these elements, in the same method. Most of those were relaxed by a learned potential and then loosely by DFT, which in a few left the potential's cell as it was.", "In our tests the cohesive energies of 22 transition metals missed by 0.4 eV per atom on average, and a compound carries its elements' errors in proportion.", "The states at the Fermi level are averaged over about 0.1 eV.", "A label such as Zr1 counts that element's sites, in the structure's order.", "The formation energy is relative to hcp Sc (ferromagnetic in r²SCAN, unlike the real metal; the moments lower that metal by about 40 meV per Sc atom), ω-Zr (lower in r²SCAN than its usual form) and fcc Ir.", "Our list of phases has no other structure of this formula, so none was compared."], "values": {"formation_energy_eV_per_atom": -0.923, "energy_above_hull_meV_per_atom": 87, "cohesive_energy_eV_per_atom": 7.12, "band_gap_eV": 0.0, "states_at_fermi_level_per_eV_per_atom": 0.74, "unenhanced_sommerfeld_coefficient_mJ_per_K2_per_mol_of_atoms": 1.74, "density_g_per_cm3": 12.92, "volume_Å3_per_atom": 17.48, "magnetic_order": "none", "formation_energy_with_spin_orbit_eV_per_atom": -0.91, "band_gap_with_spin_orbit_eV": 0.0, "states_at_fermi_level_with_spin_orbit_per_eV_per_atom": 0.74, "dimensions_of_bonding": 3, "is_polar": false, "nearest_neighbours_Å": {"Zr–Ir": 2.82, "Sc–Ir": 2.84}, "neighbours": {"Sc": "8 Ir at 2.84 Å, 4 Zr at 3.11 Å and 2 Sc at 3.57 Å", "Zr1": "8 Ir at 2.84 Å and 6 Zr (4 at 3.15 and 2 at 3.57 Å)", "Zr2": "8 Ir (2 at 2.82, 4 at 2.84 and 2 at 2.87 Å), 2 Sc at 3.11 Å and 4 Zr (2 at 3.15 and 2 at 3.57 Å)", "Ir1": "4 Zr at 2.82 Å, 4 Sc at 2.84 Å and 4 Ir at 3.13 Å", "Ir2": "8 Zr (4 at 2.84 and 4 at 2.87 Å) and 4 Ir at 3.13 Å", "Ir3": "6 Zr at 2.84 Å, 2 Sc at 2.84 Å and 4 Ir at 3.13 Å"}, "lowest_mixture_of_other_formulas": [{"formula": "ZrIr", "space_group": "Cmcm", "share_of_atoms": 0.75, "formation_energy_eV_per_atom": -0.972, "structure_is_from": "the Materials Project"}, {"formula": "ScIr", "space_group": "Pm-3m", "share_of_atoms": 0.25, "formation_energy_eV_per_atom": -1.122, "structure_is_from": "the Materials Project"}], "energy_above_that_mixture_meV_per_atom": 87}, "structure": {"cell": {"a": 3.572, "b": 4.424, "c": 8.848}, "sites": [["Sc", "1a", 0, 0, 0], ["Zr", "1c", 0, 0, 0.5], ["Zr", "2r", 0, 0.5, 0.2463], ["Ir", "1f", 0.5, 0.5, 0], ["Ir", "1h", 0.5, 0.5, 0.5], ["Ir", "2s", 0.5, 0, 0.2503]], "relaxed_in": "r²SCAN", "before_relaxation": {"source": "a calculated one from the Alexandria database", "space_group": "Pmmm", "cell": {"a": 3.337, "b": 4.625, "c": 9.253}, "sites": [["Sc", "1a", 0, 0, 0], ["Zr", "1c", 0, 0, 0.5], ["Zr", "2r", 0, 0.5, 0.2466], ["Ir", "1f", 0.5, 0.5, 0], ["Ir", "1h", 0.5, 0.5, 0.5], ["Ir", "2s", 0.5, 0, 0.2486]]}}, "notes_on_the_results": {"notes": ["DFT reaches this structure both by itself and after a learned potential has taken the relaxation's first steps. No distortion of lower symmetry was looked for, except any that an order of spins or orbitals brings, so the crystal may be unstable against one.", "No lower state came from starting with parallel or opposed spins."]}, "run_times": {"relaxation_and_ground_state": ["The learned potential PET-MAD, first guess at the structure, which DFT may not use (8 atoms): 19 s on 4 vCPUs (Intel Xeon).", "Our DFT code, r²SCAN single point, 20 runs (8 atoms): from 7 s (216 k-points, light settings) to 26 s (216 k-points, spin-polarised, light settings) on 4 vCPUs, summing to 4.8 min.", "Our DFT code, r²SCAN single point, 4 runs (16 atoms, spin-polarised, light settings): from 12 s (120 k-points) to 15 s (108 k-points) on 16 vCPUs (AMD EPYC), summing to 53 s.", "Our DFT code, r²SCAN relaxation, 4 runs (8 atoms): from 7 s (252 k-points, 2 steps) to 14 s (640 k-points, 4 steps) on 16 vCPUs (AMD EPYC), summing to 43 s.", "Our DFT code, r²SCAN relaxation (8 atoms, 96 k-points, 4 steps): 10 s on 4 vCPUs (AMD EPYC).", "Our DFT code, r²SCAN single point with band energies (8 atoms, 336 k-points, bands at 282 k-points): 12 s on 16 vCPUs (AMD EPYC).", "Our DFT code, r²SCAN single point with density of states (8 atoms, 128 k-points, 1,024-point k-mesh for the density of states): 18 s on 4 vCPUs (Intel Xeon).", "Our DFT code, r²SCAN+SOC single point with density of states (8 atoms, 128 k-points, 1,024-point k-mesh for the density of states): 23 s on 16 vCPUs (AMD EPYC).", "Together these used 57 vCPU-minutes."]}}